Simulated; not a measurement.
{"title": "Ga in place of Al, by its depth in H-covered AlN(000-1)", "sort": "surface segregation", "process": "epitaxy on AlN from the vapour, or its doping, pretreatment or contamination", "equation": "Ga (deep) + Al (shallow) → Ga (shallow) + Al (deep)", "surface": "H-covered AlN(000-1): the face that ends in N. Three top atoms in four bear H.", "series": [{"series": "surface segregation, as the face changes (dopant: Ga; its sublattice: cation sites; crystal: AlN; cover: H)", "what_changes": "the face", "here": "(000-1), with one top atom in four uncovered"}, {"series": "surface segregation, as the dopant changes (its sublattice: cation sites; crystal: AlN; face: (000-1); cover: H; with one top atom in four uncovered)", "what_changes": "the dopant", "here": "Ga"}], "method": {"slab": "The slab has 10 atomic layers, and was built at the bulk's r²SCAN+rVV10 lattice constants. Its lowest two layers are held, as is the underside's ending of H on three dangling bonds in four and NH₃ on the fourth. The top's reconstruction and cover were chosen, and weren't tested against others. The dopant was relaxed from the lattice's sites. No other form, such as an interstitial, was searched for. For this record DFT relaxed all but the 45 held atoms of the slab's 150 (Al₅₉GaN₆₃H₂₇), in a periodic cell of 10.75 by 10.75 Å at 120° (1.00 nm²) that is 27.5 Å high.", "dft": "Plane-wave PAW DFT in our DFT code, with a cutoff of 510 eV (around which the plane waves fade out), a 2×2 mesh of k-points shifted from Γ by 0.5 and 0.5 of a step, Gaussian smearing of 0.02 eV and a dipole correction. Structures were converged on r²SCAN+rVV10's own forces, to 0.03 eV/Å unless a doubt says otherwise, by our optimiser, in which a learned potential only chooses the next point. Each energy is then a single point with a search for lower electronic states, magnetic ones included. The values in HSE06-D3(BJ), rev-vdW-DF2, RPBE and ωB97M-V are such single points on r²SCAN+rVV10's structures, and not those methods' own minima or saddles. RPBE has no dispersion term, so can put a state that dispersion binds, as it does a large adsorbed molecule, far too high.", "search": "Each slab was relaxed by DFT from the built lattice, with no search for rebuilt forms, so a lower form may exist."}, "known_errors": ["This sort of step missed our check against measurements. Against 6 measured segregation enthalpies on Si(001) and Ge(001), r²SCAN+rVV10 was off by 0.29 eV on average (53% of their mean size), and too low in 4. On the same structures the error was 0.30 eV (53%) in HSE06-D3(BJ), 0.26 eV (47%) in rev-vdW-DF2, 0.28 eV (51%) in RPBE. Of 9 differences over 0.3 eV between those cases, r²SCAN+rVV10 had the right sign in 8, and was off by 0.39 eV (72%) on average. The references are all one laboratory's, from growth that may not have reached equilibrium, and no compound was checked.", "On our structures, mostly of non-metals, VASP's single points repeated 133 of r²SCAN+rVV10's barriers to 0.008 eV on average (1% of their mean size), and 159 reaction energies to 0.012 eV (1%). A finer k-mesh moved such values by under 0.01 eV on average (under 1%), and by 0.17 eV at most.", "Segregation energies can depend more on the k-mesh than that average, where the dopant gives a carrier. A dopant can also give its carrier to the surface's own states, and its energy then needn't have levelled off by the deep reference's layer.", "Energies are electronic ones, extrapolated to no smearing, with no zero-point, thermal or entropy terms and no spin–orbit coupling. They hold for this slab and coverage, and the slab's size wasn't varied for this case."], "values": [{"quantity": "segregation energy to the second atomic layer", "definition": "The neutral slab's energy with the Ga atom there, less that with it in the sixth atomic layer, so it's negative where the shallower site is favoured. There is one Ga atom to 100 Å² of the face, so neither state is the dilute bulk's. Where a layer has several such sites, the lowest counts.", "eV": {"r²SCAN+rVV10": -0.06, "HSE06-D3(BJ)": -0.09, "rev-vdW-DF2": -0.07, "RPBE": -0.08, "ωB97M-V": -0.07}, "agreement": "The slab's 4 methods with dispersion agree on the sign, and span 0.03 eV. RPBE, without dispersion, has the same sign as r²SCAN+rVV10."}, {"quantity": "segregation energy to the fourth atomic layer", "definition": "As for the value before, at this site.", "eV": {"r²SCAN+rVV10": -0.01, "HSE06-D3(BJ)": -0.01, "rev-vdW-DF2": -0.01, "RPBE": -0.01, "ωB97M-V": -0.01}, "agreement": "The slab's 4 methods with dispersion agree on the sign, and span 0.00 eV."}], "states": {"about": "All of these are r²SCAN+rVV10's, unless a key names another method. An atom's number is its place in the cell, and a bonded neighbour is any atom within about 1.3 times the sum of the covalent radii, which at a saddle can be a mere contact. A slab's gap and edges are those of the whole thin slab at its k-points, surface states and underside included, so they aren't the material's own. Those points omit Γ, so they can overstate even the slab's gap, and serve only to compare states. The dipole is the whole cell's, and is positive where its positive end is on top.", "each": [{"state": "Ga in the second atomic layer", "formula": "Al₅₉GaN₆₃H₂₇", "forms_relaxed_by_dft": 2, "bonded_neighbours_Å": {"Ga18": "N30 1.91, N8 1.94, N5 1.94, N4 1.94"}, "bader_charges_e": {"Ga18": 1.67}, "gap_eV": {"r²SCAN+rVV10": 3.39, "HSE06-D3(BJ)": 3.85}, "band_edges_from_the_vacuum_eV": {"r²SCAN+rVV10": {"highest_filled": -4.07, "lowest_empty": -0.68}, "HSE06-D3(BJ)": {"highest_filled": -4.55, "lowest_empty": -0.69}}, "dipole_e_Å": 1.14, "positions_Å": "N4 4.50 1.51 18.86; N5 1.74 3.10 18.86; N8 4.50 4.70 18.86; Ga18 3.58 3.10 18.25; N30 3.58 3.10 16.33"}, {"state": "Ga in the fourth atomic layer", "formula": "Al₅₉GaN₆₃H₂₇", "forms_relaxed_by_dft": 2, "bonded_neighbours_Å": {"Ga37": "N49 1.95, N35 1.95, N27 1.95, N25 1.95"}, "bader_charges_e": {"Ga37": 1.65}, "gap_eV": {"r²SCAN+rVV10": 3.43, "HSE06-D3(BJ)": 3.89}, "band_edges_from_the_vacuum_eV": {"r²SCAN+rVV10": {"highest_filled": -4.09, "lowest_empty": -0.66}, "HSE06-D3(BJ)": {"highest_filled": -4.57, "lowest_empty": -0.69}}, "dipole_e_Å": 1.13, "positions_Å": "N25 3.64 0.00 16.40; N27 0.87 1.60 16.40; N35 0.87 -1.60 16.40; Ga37 1.79 0.00 15.78; N49 1.79 0.00 13.84"}, {"state": "Ga in the sixth atomic layer", "formula": "Al₅₉GaN₆₃H₂₇", "forms_relaxed_by_dft": 2, "bonded_neighbours_Å": {"Ga63": "N75 1.93, N49 1.95, N53 1.95, N51 1.95"}, "bader_charges_e": {"Ga63": 1.65}, "gap_eV": {"r²SCAN+rVV10": 3.43, "HSE06-D3(BJ)": 3.88}, "band_edges_from_the_vacuum_eV": {"r²SCAN+rVV10": {"highest_filled": -4.09, "lowest_empty": -0.66}, "HSE06-D3(BJ)": {"highest_filled": -4.57, "lowest_empty": -0.68}}, "dipole_e_Å": 1.13, "positions_Å": "N49 1.81 -0.04 13.91; N51 -0.94 1.55 13.89; N53 1.82 3.14 13.89; Ga63 0.90 1.55 13.26; N75 0.90 1.55 11.33"}]}, "run_times": ["r²SCAN+rVV10 relaxation in our DFT code, with the learned potential PET-MAD choosing the steps, 6 runs (150 atoms): 65 to 121 s each on 16 vCPUs (AMD EPYC, Intel Xeon).", "r²SCAN+rVV10 single point in our DFT code, with a search for lower electronic states, 6 runs (150 atoms): 111 to 353 s each on 16 vCPUs (AMD EPYC, Intel Xeon).", "rev-vdW-DF2 single point in our DFT code, with a search for lower electronic states, 3 runs (150 atoms): 76 to 155 s each on 16 vCPUs (AMD EPYC 9755, Intel Xeon).", "RPBE single point in our DFT code, with a search for lower electronic states, 3 runs (150 atoms): 42 to 235 s each on 16 vCPUs (AMD EPYC, Intel Xeon).", "HSE06-D3(BJ) single point in our DFT code, with a search for lower electronic states, 3 runs (150 atoms): 416 to 686 s each on 16 vCPUs (AMD EPYC, Intel Xeon).", "ωB97M-V single point in our DFT code, with a search for lower electronic states, 3 runs (150 atoms): 1,235 to 3,234 s each on 16 vCPUs (AMD EPYC, AMD EPYC 9755, Intel Xeon)."]}